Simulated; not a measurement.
{"formula": "Ni2Pt3O8", "space_group": "C2/m", "property": "band gap", "method": {"name": "HSE06, without phonons or spin–orbit coupling, but for the values that name the coupling", "program": "dft", "known_error": "In our tests on 44 magnetic insulators of 3d metals, HSE06 missed the measured gap, mostly an edge of absorption, by 0.7 eV on average, and was usually too wide."}, "notes": ["HSE06's band edges were sought on its k-mesh, at points where the ground state's bands lie at or near their edges, and where its own levels pointed to a narrower gap. So a place that symmetry doesn't fix is usually taken from those bands, and is only rough.", "Excitations within a partly filled d shell can absorb light far below this gap.", "That is with the moments along c, and is only an estimate, since a magnet's band edges may be other states in the two methods.", "Coordinates of k are in the reciprocal axes of the conventional cell.", "The remaining notes are on the crystal's structure and ground state.", "r²SCAN+U can choose the wrong magnetic order, or give one to a crystal that really has none."], "values": {"band_gap_eV": 2.78, "gap_type": "indirect", "valence_top_at": "zone-boundary point k = (1, 0, 0)", "conduction_bottom_at": "near k = (1, 0.33, −0.5)", "least_direct_gap_eV": 2.9, "least_direct_gap_at": "zone-boundary point k = (1, 0, −0.5)", "band_gap_with_spin_orbit_eV": 2.86, "sizes_of_the_largest_moments_within_atomic_spheres_μB": {"Ni": 1.68}}, "structure": {"cell": {"a": 9.309, "b": 6.033, "c": 5.273, "beta": 97.77}, "sites": [["Ni", "4i", 0.2978, 0, 0.9421], ["Pt", "2a", 0, 0, 0], ["Pt", "4h", 0, 0.2523, 0.5], ["O", "4i", 0.1078, 0, 0.355], ["O", "4i", 0.3894, 0, 0.6299], ["O", "8j", 0.1238, 0.2312, 0.8494]], "relaxed_in": "r²SCAN+U (U = 2.4 eV on Ni)", "starting_structure": "a calculated one from the Alexandria database"}, "ground_state": {"method": "r²SCAN+U", "program": "dft", "energy_above_hull_meV_per_atom": 52, "band_gap_eV": 1.52, "band_gap_with_spin_orbit_eV": 1.6, "magnetic_order": "antiferromagnetic"}, "notes_on_the_results": {"notes": ["The gap with spin–orbit coupling is HSE06's, plus the 0.08 eV that the coupling adds to the gap in r²SCAN+U on this structure."]}, "run_times": {"this_property": ["HSE06 single point with band energies (13 atoms, 50 k-points, bands at 5 k-points, spin-polarised): 49 s on 16 vCPUs (AMD EPYC)."]}}